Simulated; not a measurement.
{"formula": "Cu3Ag2Au2", "space_group": "C2/m", "property": "Bader charges", "method": {"name": "r²SCAN, with Bader's analysis of the density", "program": "our DFT code", "known_error": "In our tests on over 100 crystals, our DFT code's and VASP's mean charges of an element differed by 0.01 e in the median, and by about 0.3 e at most, in perchlorates, where our DFT code's match a calculation with all the electrons."}, "notes": ["A Bader charge is not an oxidation state: in a salt it's usually smaller, and in an alloy it also counts how the atoms share the space.", "Our own script averages the atoms' charges, and gives any maximum of the density on a bond between two like atoms of a non-metal or metalloid to those atoms.", "Electrons between the atoms, as in an electride, count as an atom's unless the density has a maximum there.", "The values leave out spin–orbit coupling."], "values": {"mean_charges_e": {"Cu": 0.23, "Ag": 0.1, "Au": -0.45}, "mean_basin_volumes_Å3": {"Cu": 11.8, "Ag": 15.7, "Au": 18.9}}, "structure": {"cell": {"a": 8.761, "b": 3.931, "c": 6.117, "beta": 96.17}, "sites": [["Cu", "2a", 0, 0, 0], ["Cu", "4i", 0.2756, 0, 0.8674], ["Ag", "4i", 0.1448, 0, 0.4202], ["Au", "4i", 0.4309, 0, 0.2549]], "relaxed_in": "r²SCAN", "starting_structure": "a calculated one from the Alexandria database"}, "ground_state": {"method": "r²SCAN", "program": "our DFT code", "energy_above_hull_meV_per_atom": 49, "magnetic_order": "none"}, "run_times": {"this_property": ["Our DFT code, r²SCAN single point with Bader charges (7 atoms, 864 k-points): 19 s on 16 vCPUs (AMD EPYC)."]}}